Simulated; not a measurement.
{"formula": "LiRhP4O12", "space_group": "C2/c", "property": "relaxed structure and formation energy", "method": {"name": "r²SCAN", "program": "dft", "known_error": "On oxides and halides in our tests, it missed measured formation enthalpies by 0.07 eV per atom and volumes by 1% on average. Its competing phases and elements may have used any of our builds. Put on one zero, their energies agreed within 0.13 meV per atom in nine of ten, but about one magnetic run in fifty ended in another state."}, "notes": ["A learned potential took the relaxation's first steps, and DFT finished it. No distortion of lower symmetry was looked for, except any that an order of spins or orbitals brings, so the crystal may be unstable against one.", "In our tests the cohesive energies of 22 transition metals missed by 0.4 eV per atom on average, and a compound carries its elements' errors in proportion.", "A label such as P1 counts that element's sites, in the structure's order.", "The formation energy is relative to bcc Li, fcc Rh, black P (measured enthalpies usually start from red P or else from white P, which lies higher) and O₂ molecules.", "Our list of phases has no other structure of this formula, so none was compared.", "In our tests on compounds of Rh, Ir, Pd, Pt or Au with oxygen or a halogen, the gap in r²SCAN was typically 30 to 50% narrower than HSE06's, which may itself be too wide."], "values": {"formation_energy_eV_per_atom": -2.126, "energy_above_hull_meV_per_atom": 6, "cohesive_energy_eV_per_atom": 5.16, "band_gap_eV": 2.13, "gap_is_direct": false, "least_direct_gap_eV": 2.15, "density_g_per_cm3": 3.4, "volume_Å3_per_atom": 11.56, "magnetic_order": "none", "dimensions_of_bonding": 3, "is_polar": false, "nearest_neighbours_Å": {"P–O": 1.45, "Li–O": 1.91, "Rh–O": 2.02}, "neighbours": {"Li": "6 O (2 at 1.91, 2 at 2.22 and 2 at 2.30 Å, the nearest two 93° apart) [LiO₆ octahedron, uneven bonds, angles 74 to 99°]", "Rh": "6 O (2 at 2.02, 2 at 2.03 and 2 at 2.04 Å) [RhO₆ octahedron, angles 84 to 96°]", "P1 and P2": "4 O at 1.45 to 1.62 Å", "O1": "1 P at 1.45 Å and 1 Li at 1.91 Å", "O2 and O5": "1 P at 1.51 to 1.52 Å, 1 Rh at 2.03 to 2.04 Å and 1 Li at 2.22 to 2.30 Å", "O3 and O4": "2 P at 1.58 to 1.62 Å (133 to 135° apart)", "O6": "1 P at 1.48 Å and 1 Rh at 2.02 Å (P–O–Rh 148°)"}, "shortest_distances_of_other_pairs_Å": {"Li–Rh": 3.29}, "lowest_mixture_of_other_formulas": [{"formula": "RhP3O9", "space_group": "P-1", "share_of_atoms": 0.722, "formation_energy_eV_per_atom": -2.007, "structure_is_by_analogy": true}, {"formula": "LiPO3", "space_group": "P2/c", "share_of_atoms": 0.278, "formation_energy_eV_per_atom": -2.458}], "energy_above_that_mixture_meV_per_atom": 6}, "structure": {"cell": {"a": 11.644, "b": 8.25, "c": 9.775, "beta": 117.57}, "sites": [["Li", "4e", 0, 0.5403, 0.25], ["Rh", "4c", 0.25, 0.25, 0], ["P", "8f", 0.0095, 0.2376, 0.4764], ["P", "8f", 0.1915, 0.0062, 0.6981], ["O", "8f", 0.0304, 0.3817, 0.4053], ["O", "8f", 0.0549, 0.2456, 0.9192], ["O", "8f", 0.0667, 0.1014, 0.1533], ["O", "8f", 0.1462, 0.1493, 0.5758], ["O", "8f", 0.2076, 0.4091, 0.8231], ["O", "8f", 0.2372, 0.0653, 0.8582]], "relaxed_in": "r²SCAN", "before_relaxation": {"source": "a guess, made by putting other elements into another crystal's structure, and relaxing or resizing it with learned potentials", "space_group": "C2/c", "cell": {"a": 11.661, "b": 8.233, "c": 9.798, "beta": 117.1}, "sites": [["Li", "4e", 0, 0.5433, 0.25], ["Rh", "4c", 0.25, 0.25, 0], ["P", "8f", 0.0067, 0.2369, 0.4737], ["P", "8f", 0.1917, 0.009, 0.6954], ["O", "8f", 0.0271, 0.3824, 0.4036], ["O", "8f", 0.0557, 0.2441, 0.9195], ["O", "8f", 0.0696, 0.1019, 0.1561], ["O", "8f", 0.143, 0.1487, 0.5701], ["O", "8f", 0.2074, 0.4126, 0.8265], ["O", "8f", 0.2381, 0.0715, 0.8535]]}}, "notes_on_the_results": {"notes": ["The hull is built from a list of measured and predicted phases of these elements, in the same method. Most of those were relaxed by a learned potential and then loosely by DFT, which in a few left the potential's cell as it was. Where a further search of such a phase's structure and magnetic order ended lower and lowers the hull, that result counts.", "Through its 6 O, Li shares edges with 2 Rh, and corners with 6 P. Through its 6 O, Rh shares edges with 2 Li, and corners with 6 P. Through its 4 O, P1 shares corners with 2 Li, 1 Rh and 2 P (P–O–P 133 to 135°). Through its 4 O, P2 shares corners with 1 Li, 2 Rh and 2 P (P–O–P 133 to 135°).", "The relaxed crystal is itself among the listed phases, one built by analogy with a form of LiMnP₄O₁₂.", "No moments survive from a start with parallel spins.", "The band gap is indirect, from the zone-boundary point k = (1, 0, 0) to Γ. The least direct gap lies at Γ. Here k is in the reciprocal axes of the conventional cell."]}, "run_times": {"relaxation_and_ground_state": ["The learned potential PET-MAD, first guess at the structure, which DFT may not use (36 atoms): 19 s on 4 vCPUs (AMD EPYC).", "r²SCAN single point, 2 runs (36 atoms): 13 s (100 k-points) and 16 s (30 k-points, spin-polarised) on 16 vCPUs (Intel Xeon).", "r²SCAN relaxation (36 atoms, 30 k-points, 7 steps): 21 s on 16 vCPUs (Intel Xeon).", "r²SCAN single point with band energies, 2 runs (36 atoms, 30 k-points): 10 s (bands at 18 k-points) and 28 s (bands at 73 k-points) on 16 vCPUs (Intel Xeon).", "Together these used 25 vCPU-minutes."]}}